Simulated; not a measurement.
{"formula": "HfPt3", "space_group": "P6_3/mmc", "property": "Seebeck coefficient against doping and temperature", "of": {"carriers": "holes"}, "method": {"name": "Boltzmann equation at a constant relaxation time, on r²SCAN's bands with spin–orbit coupling", "program": "The DFT code and BoltzTraP2 26.3.1", "known_error": "In our tests on six undoped semimetals at 300 K, it had the wrong sign in four, and missed the measured coefficients by 9 to 177 μV/K. In later tests with the DFT code on ScAs and WSi₂, whose bands overlap by over 1 eV, it had the right signs, and missed their small coefficients by up to 7 μV/K. Our only test on a doped crystal whose bands overlap by over 0.1 eV in r²SCAN was Cu₃SbSe₄, which is really a semiconductor, and there it missed measured coefficients by up to 340 μV/K. Our checks add no k-points between the lines that a note describes, so a value can occasionally be off by several times what they show, above all where many bands cross near an edge, as in a supercell."}, "notes": ["Each mass is that of one parabolic band with as many holes and the same conductivity or Seebeck coefficient. Those are of the holes alone, and count the undoped crystal's own among them.", "The values without an axis are for grains of all orientations side by side.", "While one sign of carrier conducts, the coefficient depends on how the relaxation time changes with energy, and not on its length. The second set of values has scattering in proportion to the density of states, which in doped crystals missed measurements by more, nearly always falling short, and sometimes had the wrong sign. Among undoped semimetals it had the measured sign in CoSi, NbP, NbAs, TaAs and ScAs, but on r²SCAN's bands not in Fe₂VAl.", "Doping only moves the Fermi level in the static crystal's bands, which is crude at 10²¹ per cm³. Phonon drag and polarons are left out, and whether the crystal can be so doped or so heated isn't calculated."], "caution": "Some of these results are doubtful; see the notes after them.", "values": {"net_doping_per_cm3": [1e+18, 1e+19, 1e+20, 1e+21], "seebeck_coefficient_microvolt_per_K": {"300 K": [-7, -7, -7, 17], "600 K": [-9, -9, -8, 31], "900 K": [-1, -1, 2, 38]}, "seebeck_coefficient_with_scattering_by_density_of_states_microvolt_per_K": {"300 K": [6, 6, 4, -70], "600 K": [0, -1, -4, -54], "900 K": [-6, -6, -9, -41]}, "seebeck_coefficient_by_axis_microvolt_per_K": {"a": {"300 K": [8, 8, 8, 22], "600 K": [19, 19, 20, 47], "900 K": [40, 40, 42, 66]}, "c": {"300 K": [-22, -22, -24, 7], "600 K": [-39, -39, -39, 2], "900 K": [-42, -42, -41, -7]}}, "conductivity_over_relaxation_time_1e18_per_ohm_m_s": {"300 K": [62, 62, 61, 54], "600 K": [63, 62, 62, 62], "900 K": [66, 66, 66, 69]}, "conductivity_over_relaxation_time_by_axis_1e18_per_ohm_m_s": {"a": {"300 K": [47, 47, 48, 57], "600 K": [48, 48, 49, 61], "900 K": [50, 50, 51, 64]}, "c": {"300 K": [91, 90, 85, 47], "600 K": [91, 91, 87, 65], "900 K": [98, 98, 95, 80]}}, "undoped_seebeck_coefficient_microvolt_per_K": {"300 K": -7, "600 K": -9, "900 K": -1}, "undoped_seebeck_coefficient_with_scattering_by_density_of_states_microvolt_per_K": {"300 K": 6, "600 K": 0, "900 K": -6}, "undoped_seebeck_coefficient_by_axis_microvolt_per_K": {"a": {"300 K": 8, "600 K": 19, "900 K": 40}, "c": {"300 K": -22, "600 K": -39, "900 K": -42}}, "undoped_conductivity_over_relaxation_time_1e18_per_ohm_m_s": {"300 K": 62, "600 K": 63, "900 K": 66}, "undoped_conductivity_over_relaxation_time_by_axis_1e18_per_ohm_m_s": {"a": {"300 K": 47, "600 K": 48, "900 K": 50}, "c": {"300 K": 91, "600 K": 91, "900 K": 98}}, "undoped_carriers_of_each_sign_per_cm3": {"300 K": 3.8e+20, "600 K": 4.2e+20, "900 K": 5.4e+20}, "fermi_level_below_the_valence_band_top_eV": {"300 K": [0.45, 0.45, 0.47, 0.63], "600 K": [0.45, 0.45, 0.47, 0.59], "900 K": [0.44, 0.44, 0.46, 0.56]}, "conductivity_mass_in_electron_masses": {"300 K": [0.26, 0.26, 0.27, 0.54], "600 K": [0.29, 0.29, 0.31, 0.54], "900 K": [0.37, 0.38, 0.39, 0.59]}, "seebeck_mass_in_electron_masses": {"300 K": [0.32, 0.32, 0.31, 0.77], "600 K": [0.36, 0.37, 0.38, 0.94], "900 K": [0.55, 0.55, 0.58, 1.1]}, "highest_power_factor_over_relaxation_time_1e10_W_per_m_K2_s": {"300 K": 1.6, "600 K": 6.0, "900 K": 9.9}, "doping_at_that_power_factor_per_cm3": {"300 K": 1e+21, "600 K": 1e+21, "900 K": 1e+21}, "seebeck_coefficient_at_that_power_factor_microvolt_per_K": {"300 K": 17, "600 K": 31, "900 K": 38}, "overlap_of_these_bands_eV": 0.62}, "structure": {"cell": {"a": 5.667, "c": 9.258}, "sites": [["Hf", "2a", 0, 0, 0], ["Hf", "2c", "1/3", "2/3", 0.25], ["Pt", "6g", 0.5, 0, 0], ["Pt", "6h", 0.8304, 0.6608, 0.25]], "relaxed_in": "r²SCAN", "starting_structure": "a measured one from the Crystallography Open Database"}, "ground_state": {"method": "r²SCAN", "program": "dft", "energy_above_hull_meV_per_atom": 0, "magnetic_order": "none"}, "notes_on_the_results": {"notes": ["The undoped crystal's own electrons and holes change the coefficient by 10 μV/K or more up to 10²⁰ per cm³ at 300 K, up to 10²¹ at 600 K and up to 10²¹ at 900 K, and the second set's often at heavier doping and lower temperature too. Those values, of which some even have their sign reversed, hang on the overlap, and on giving electrons and holes the same relaxation time.", "The bands have an overlap of 0.62 eV, against an overlap of 0.70 eV without spin–orbit coupling. A narrow gap or an overlap can change much with the method, and these results with it.", "Within 0.3 eV of their top, the valence bands have maxima at a point near k = (0, 0, 0.21) (2 valleys) and at a point near k = (0.11, 0, 0) (6 valleys, 0.07 eV lower). Here k is in the reciprocal axes of the conventional cell. Valleys with a barrier of under 15 meV between them count as one. Where two bands cross, the interpolation can make the crossing look like a valley.", "The sums count the calculated bands' states within 1.2 eV of the band edges, with BoltzTraP2's limit on the Fermi function's argument (fd._FD_XMAX) set to 60. For the second set, our script finds the mean squared velocity at each energy in bins of 0.005 meV, on up to eight randomly shifted k-meshes.", "BoltzTraP2 interpolated the bands from 1,764 k-points that symmetry leaves distinct, and misses further points in and around the overlap by about 1 meV. The crystal's lattice planes lie up to 9.3 Å apart, so each k-point near a band edge was put on a line of 16 across the zone, at right angles to those planes. As a check, the sums were repeated with lines of half as many, and with a Fourier series that is smoother from one line to the next, and on a coarser mesh of the interpolated bands, each time with other random shifts. That changes the given tables of Seebeck coefficients and conductivities by 2% or less, with a coefficient's size taken as at least 86 μV/K and at most 500.", "If the real crystal has a gap, even HSE06 may leave it too narrow or closed, since the structure was relaxed without one, which can move the bonds that set it.", "The undoped values hang on the overlap, and the coefficient above all on the assumption that electrons and holes have the same relaxation time. At 300 K the two sets disagree even in its sign, so the bands alone don't settle it.", "The highest power factor is sought among the dopings of 10¹⁷ to 10²¹ per cm³ that give the coefficient the carriers' own sign, and leave the Fermi level within 0.5 eV of the overlap. At 300, 600 and 900 K it is still rising at one of those limits. At 300, 600 and 900 K its coefficient is under 100 μV/K in size, so the carriers' own conduction of heat would leave a poor thermoelectric."]}, "run_times": {"this_property": ["r²SCAN+SOC single point with band energies, 7 runs (16 atoms, 320 k-points): from 35 s (bands at 24 k-points) to 2.8 min (bands at 122 k-points) on 16 vCPUs, summing to 10 min.", "r²SCAN+SOC single point with band energies, 10 runs (16 atoms, 320 k-points): from 99 s (bands at 117 k-points) to 4.8 min (bands at 116 k-points) on 16 vCPUs (Intel Xeon), summing to 24 min.", "BoltzTraP2, band interpolation and Boltzmann transport, 4 runs (16 atoms, 21 bands): from 63 s to 2.1 min (both of those: 1,764 irreducible k-points) on 4 vCPUs (AMD EPYC), summing to 6.2 min.", "BoltzTraP2, band interpolation and search for valleys (16 atoms, 21 bands, 607 irreducible k-points): 13 s on 4 vCPUs (Intel Xeon).", "Together these used 9.7 vCPU-hours."]}}